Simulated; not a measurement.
{"molecule": "Ir(MeCp)2", "what": "How bis(methylcyclopentadienyl)iridium ionises, takes up an electron and breaks into ions, in the gas", "formula": "C12H14Ir", "ligands": {"MeCp": "methylcyclopentadienyl"}, "about": "Each species is calculated as one molecule in vacuum, in its lowest form found. Molecules are chosen to fill series, and some have never been made.", "series": ["The ions of M(MeCp)2, in the gas", "The ions of IrX2, in the gas", "Ions by the loss of MeCp from M(MeCp)2, in the gas", "Ions by the loss of X from IrX2, in the gas"], "method": {"program": "PySCF 2.15.1, with density fitting. Our own code converges most of its orbitals, by direct minimisation, moves the atoms, and does some of its sums in a faster order.", "structures": "Relaxed in ωB97X-D3(BJ) and def2-TZVP (def2-SVP on C and H past 12 atoms), with core potentials beyond Kr, and with diffuse s and p functions for an anion. Differences of its forces gave the harmonic vibrations. Hirshfeld's charges and spins rest on spherical, spin-restricted Hartree–Fock atoms in their ground configurations, with fractional fillings.", "search": "A neutral's shapes, conformers and spins were searched with the learned potential OrbMol-v2, and then with DFT. Each ion was relaxed in its likely spins, first in def2-SVP, from the neutral's structure, from forms that the potential proposed and, with up to 8 atoms, from stretched and bent ones. It's the lowest form that any start reached, even if its bonds changed. Other isomers weren't searched for, and may lie lower.", "energies": "Differences of single points on those structures, with all electrons and scalar relativity (X2C), in x2c-TZVPPall with diffuse s, p and d functions (on H, x2c-TZVPall with a diffuse s). Each electronic state is the lowest found in ωB97X-D3(BJ), and the other methods start from it. Open shells are unrestricted, and so is a singlet where that was found to lower it. The main method is ωB97M-V, whose VV10 term is added after convergence, and B2GP-PLYP is a double hybrid. Each species has the spin that is lowest in ωB97M-V, unless all three other functionals put another lower. PBE0, and r²SCAN more so, tend to spread a hole or an extra electron too widely, which makes such ions too stable. An anion counts only if it holds its electron, in ωB97M-V and at its own structure, since the energy of one that doesn't depends on the basis.", "shared_terms": "Every method's value includes the same spin–orbit shift, from two-component X2C with Boettger's screening, in a split-valence basis, with 30% exact and 70% non-collinear Slater exchange, whose spin part is scaled where a transition metal's spin would otherwise change. In tests that scaling itself lowered a state by up to 0.14 eV (2% of an ionisation energy), and which states had it isn't recorded. The shift can also miss much of a degenerate level's lowering, which matters most in small radicals of heavy metals. Adiabatic values and thresholds are for 0 K, with the same unscaled zero-point energies. Vertical ones have none. An affinity is positive where the anion lies below the neutral.", "neutrals_whose_search_was_refined_in_PBE0-D3(BJ)_in_dft": ["Ir(MeCp)", "MeCp"]}, "checks_against_measurements": ["On 24 measured vertical ionisation energies of transition metals' compounds (d⁰ and d¹⁰ halides and oxides, metallocenes and two carbonyls), ωB97M-V is off by a mean of 0.22 eV (2.3%), which passes the limit of 5% that was set beforehand, as do its trends. It had no case like this one, so this counts as unchecked.", "On 23 measured adiabatic ionisation energies of transition metals' compounds (small oxides, carbonyls, Cp compounds and three monofluorides), ωB97M-V is off by a mean of 0.22 eV (2.9%), which passes the limit of 5% that was set beforehand, as do its trends. It had no case like this one, so this counts as unchecked.", "On 36 measured adiabatic electron affinities of transition metals' compounds (mostly oxides and carbonyls, with only two halides), ωB97M-V is off by a mean of 0.20 eV (9.8%), which passes the limit of 12% that was set beforehand, as do its trends. It had no case like this one, so this counts as unchecked.", "On 14 measured vertical detachment energies (two thirds of them of metal halides' closed-shell anions), ωB97M-V is off by a mean of 0.13 eV (2.7%), but that is too few to judge. It gave no value for 1 more. Its mean signed error is -2.0%, and its largest is 0.22 eV. Its differences between related molecules are 17% off, and 5 of the 5 that are clearly not zero have the right sign. The other methods' mean errors are PBE0-D3(BJ) 11.1% on 14, r²SCAN-D4 15.0% on 14, B2GP-PLYP-D3(BJ) 5.4% on 14, CCSD(T) 1.2% on 14.", "On 16 measured thresholds of dissociative ionisation (of halomethanes, three hydrides and three carbonyls), ωB97M-V is off by a mean of 0.25 eV (2.1%), which passes the limit of 3% that was set beforehand, as do its trends. It had no case like this one, so this counts as unchecked.", "Vertical affinities and the other thresholds have no check of their own."], "check_of_the_search": "120 of these molecules, of up to 25 atoms, were drawn at random and calculated again from other starts, with twice the search. Of 63 main-group ones, 59 kept their ionisation energies and adiabatic affinity within 0.05 eV (about 0.5% of an ionisation energy), and in 1 a value changed by over 0.2 eV or only one search found the ion. Of 57 with a transition metal, 54 kept their ionisation energies and adiabatic affinity within 0.05 eV (about 0.5% of an ionisation energy), and in none a value changed by over 0.2 eV or only one search found the ion.", "check_in_a_second_code": "Psi4 1.11 repeated ωB97M-V's single points for 56 small molecules drawn at random, from its own first guess and with no search for the electronic state. Of 99 adiabatic ionisation energies and affinities, 88 agree within 0.02 eV (about 0.2% of an ionisation energy, or 1% of an affinity), and 9 differ by over 0.1 eV. In 8 of those Psi4's total energies are the higher, as they would be if it stopped in a higher state. The median difference is 0.3 meV. ", "doubts": ["Some of these results are doubtful; see the notes after them."], "ionisation": {"vertical_ionisation_energy": {"eV": {"ωB97M-V": 4.4, "PBE0-D3(BJ)": 4.39, "r²SCAN-D4": 4.41, "B2GP-PLYP-D3(BJ)": 4.26}, "agreement": "They agree on its sign, and span 0.15 eV (3% of ωB97M-V's).", "of_which_eV": {"spin–orbit": 0.0}}, "adiabatic_ionisation_energy": {"eV": {"ωB97M-V": 3.84, "PBE0-D3(BJ)": 3.8, "r²SCAN-D4": 3.91, "B2GP-PLYP-D3(BJ)": 3.74}, "agreement": "They agree on its sign, and span 0.17 eV (4% of ωB97M-V's).", "of_which_eV": {"zero-point": 0.16, "spin–orbit": 0.0}}, "the_ion's_relaxation_from_the_neutral's_structure_in_ωB97M-V_eV": -0.72, "the_orbital_that_is_emptied_in_ωB97M-V": {"percent_on": {"C 2p": 52, "Ir 5d": 44}, "rms_radius_Å": 2.1, "without_that_electron_it_is_a": "singlet"}}, "attachment": {"adiabatic_electron_affinity": {"eV": {"ωB97M-V": 0.33, "PBE0-D3(BJ)": 0.37, "r²SCAN-D4": 0.45, "B2GP-PLYP-D3(BJ)": 0.52}, "agreement": "They agree on its sign, and span 0.19 eV (58% of ωB97M-V's).", "of_which_eV": {"zero-point": 0.06, "spin–orbit": -0.01}}, "anion's_vertical_detachment_energy": {"eV": {"ωB97M-V": 1.31, "PBE0-D3(BJ)": 1.23, "r²SCAN-D4": 1.19, "B2GP-PLYP-D3(BJ)": 1.39}, "agreement": "They agree on its sign, and span 0.20 eV (15% of ωB97M-V's).", "of_which_eV": {"spin–orbit": -0.04}}, "the_extra_electron's_orbital_in_the_relaxed_anion_in_ωB97M-V": {"percent_on": {"C 2p": 49, "Ir 5d": 42}, "rms_radius_Å": 2.1, "without_that_electron_it_is_a": "doublet"}, "notes": ["At the neutral's structure, Ir(MeCp)2⁻ isn't bound in these calculations, so no vertical affinity is given."]}, "breaking": {"a_threshold_is": "The least energy that an electron has to bring, for two parts at rest in their lowest forms. An ion can appear later than that, since no barrier or rate of breaking is calculated, and attachment happens only at the molecule's resonances, which aren't calculated either. A negative threshold means that the step gives out energy. To break a bond into neutrals or an ion pair, an electron usually has to excite the molecule first, which can take several eV more than the energy given. Only the breaks that are listed were calculated, and another, such as one within a ligand or the loss of H2 or HX, may need less.", "breaks": [{"parts": [{"species": "Ir(MeCp)", "name": "(methylcyclopentadienyl)iridium", "spins": {"Ir(MeCp)": "triplet", "Ir(MeCp)⁺": "doublet", "Ir(MeCp)⁻": "quartet"}, "in_ωB97M-V_eV": {"adiabatic ionisation energy": 6.18, "adiabatic electron affinity": 1.07}}, {"species": "MeCp", "name": "methylcyclopentadienyl radical", "spins": {"MeCp": "doublet", "MeCp⁺": "triplet", "MeCp⁻": "singlet"}, "in_ωB97M-V_eV": {"adiabatic ionisation energy": 8.0, "adiabatic electron affinity": 1.6}}], "thresholds": [{"bond dissociation energy at 0 K": "Ir(MeCp)2 → Ir(MeCp) + MeCp", "eV": {"ωB97M-V": 4.64, "PBE0-D3(BJ)": 4.6, "r²SCAN-D4": 4.44, "B2GP-PLYP-D3(BJ)": 4.98}, "agreement": "They agree on its sign, and span 0.54 eV (12% of ωB97M-V's).", "of_which_eV": {"zero-point": -0.12, "spin–orbit": -0.04}}, {"dissociative ionisation": "e⁻ + Ir(MeCp)2 → Ir(MeCp)⁺ + MeCp + 2 e⁻", "eV": {"ωB97M-V": 10.82, "PBE0-D3(BJ)": 10.82, "r²SCAN-D4": 10.82, "B2GP-PLYP-D3(BJ)": 11.11}, "agreement": "They agree on its sign, and span 0.29 eV (3% of ωB97M-V's).", "of_which_eV": {"zero-point": -0.1, "spin–orbit": -0.02}, "dissociation_energy_of_Ir(MeCp)2⁺_into_these_in_ωB97M-V_eV": 6.98}, {"dissociative ionisation": "e⁻ + Ir(MeCp)2 → Ir(MeCp) + MeCp⁺ + 2 e⁻", "eV": {"ωB97M-V": 12.64, "PBE0-D3(BJ)": 12.51, "r²SCAN-D4": 12.29, "B2GP-PLYP-D3(BJ)": 12.86}, "agreement": "They agree on its sign, and span 0.57 eV (5% of ωB97M-V's).", "of_which_eV": {"zero-point": -0.09, "spin–orbit": -0.04}, "dissociation_energy_of_Ir(MeCp)2⁺_into_these_in_ωB97M-V_eV": 8.8}, {"dissociative attachment": "e⁻ + Ir(MeCp)2 → Ir(MeCp)⁻ + MeCp", "eV": {"ωB97M-V": 3.57, "PBE0-D3(BJ)": 3.52, "r²SCAN-D4": 3.27, "B2GP-PLYP-D3(BJ)": 3.87}, "agreement": "They agree on its sign, and span 0.60 eV (17% of ωB97M-V's).", "of_which_eV": {"zero-point": -0.15, "spin–orbit": 0.03}, "dissociation_energy_of_Ir(MeCp)2⁻_into_these_in_ωB97M-V_eV": 3.9}, {"dissociative attachment": "e⁻ + Ir(MeCp)2 → Ir(MeCp) + MeCp⁻", "eV": {"ωB97M-V": 3.04, "PBE0-D3(BJ)": 3.06, "r²SCAN-D4": 2.94, "B2GP-PLYP-D3(BJ)": 3.32}, "agreement": "They agree on its sign, and span 0.38 eV (12% of ωB97M-V's).", "of_which_eV": {"zero-point": -0.14, "spin–orbit": -0.04}, "dissociation_energy_of_Ir(MeCp)2⁻_into_these_in_ωB97M-V_eV": 3.37}, {"ion pair": "e⁻ + Ir(MeCp)2 → Ir(MeCp)⁺ + MeCp⁻ + e⁻", "eV": {"ωB97M-V": 9.22, "PBE0-D3(BJ)": 9.28, "r²SCAN-D4": 9.31, "B2GP-PLYP-D3(BJ)": 9.45}, "agreement": "They agree on its sign, and span 0.23 eV (2% of ωB97M-V's).", "of_which_eV": {"zero-point": -0.12, "spin–orbit": -0.02}}]}], "notes": ["In ωB97M-V the lowest dissociative ionisation here is e⁻ + Ir(MeCp)2 → Ir(MeCp)⁺ + MeCp + 2 e⁻, at 10.82 eV. It's the lowest in the other methods too.", "In ωB97M-V the lowest dissociative attachment here is e⁻ + Ir(MeCp)2 → Ir(MeCp) + MeCp⁻, at 3.04 eV. It's the lowest in the other methods too."]}, "structures": [{"species": "Ir(MeCp)2", "spin": "doublet", "⟨S²⟩_in_ωB97M-V": 0.76, "spins_relaxed": ["doublet", "quartet"], "starts_relaxed": {"by the learned potential": 38, "by DFT": 6}, "in_ωB97X-D3(BJ)": {"parts": [{"part": "Ir", "count": 1, "Hirshfeld_charge_e": 0.12, "Hirshfeld_spin": 0.57}, {"part": "MeCp", "count": 1, "distances_Å": {"Ir–C": [2.181, 2.188, 2.249, 2.252, 2.453]}, "Hirshfeld_charge_e": -0.06, "Hirshfeld_spin": 0.25}, {"part": "MeCp", "count": 1, "distances_Å": {"Ir–C": [2.2, 2.203, 2.216, 2.341, 2.348]}, "Hirshfeld_charge_e": -0.05, "Hirshfeld_spin": 0.19}], "angles_degrees": {"MeCp–Ir–MeCp": [177]}, "zero_point_energy_eV": 6.071, "atoms_Å": "Ir 0.000 0.000 0.000; C -2.281 0.562 0.707; C -1.899 -0.805 0.897; C -2.643 -2.007 0.388; C -0.803 -0.849 1.841; C -0.396 0.497 2.094; C -1.249 1.349 1.301; H -3.055 0.918 0.029; H -1.977 -2.879 0.317; H -3.066 -1.816 -0.609; H -3.472 -2.265 1.066; H -0.396 -1.751 2.297; H 0.386 0.825 2.776; H -1.184 2.436 1.275; C 1.808 -1.141 -0.954; C 0.618 -1.132 -1.782; C -0.082 -2.349 -2.316; C 0.371 0.227 -2.173; C 1.290 1.049 -1.445; C 2.217 0.187 -0.749; H 2.260 -2.032 -0.519; H -0.069 -3.164 -1.576; H -1.131 -2.124 -2.556; H 0.409 -2.715 -3.233; H -0.400 0.566 -2.864; H 1.362 2.134 -1.507; H 3.043 0.519 -0.120"}}, {"species": "Ir(MeCp)2⁺", "spin": "singlet", "spins_relaxed": ["singlet", "triplet"], "starts_relaxed": {"by the learned potential": 32, "by DFT": 4}, "in_ωB97X-D3(BJ)": {"parts": [{"part": "Ir", "count": 1, "Hirshfeld_charge_e": 0.26}, {"part": "MeCp", "count": 2, "distances_Å": {"Ir–C": [2.171, 2.172, 2.176, 2.177, 2.187]}, "Hirshfeld_charge_e": 0.37}], "angles_degrees": {"MeCp–Ir–MeCp": [179]}, "zero_point_energy_eV": 6.229, "atoms_Å": "Ir 0.000 0.000 0.000; C -2.033 0.529 0.550; C -1.805 -0.848 0.899; C -2.576 -2.032 0.404; C -0.729 -0.865 1.854; C -0.311 0.485 2.099; C -1.119 1.349 1.291; H -2.782 0.886 -0.156; H -1.952 -2.936 0.394; H -2.964 -1.857 -0.609; H -3.434 -2.218 1.069; H -0.308 -1.758 2.315; H 0.483 0.797 2.777; H -1.049 2.435 1.245; C 1.661 -1.135 -0.817; C 0.586 -1.141 -1.772; C -0.106 -2.347 -2.328; C 0.340 0.229 -2.133; C 1.261 1.066 -1.418; C 2.080 0.220 -0.602; H 2.087 -2.018 -0.340; H -0.115 -3.170 -1.600; H -1.141 -2.115 -2.614; H 0.426 -2.695 -3.227; H -0.418 0.571 -2.837; H 1.325 2.151 -1.483; H 2.877 0.547 0.064"}}, {"species": "Ir(MeCp)2⁻", "spin": "singlet", "spins_relaxed": ["singlet", "triplet"], "starts_relaxed": {"by the learned potential": 44, "by DFT": 6}, "in_ωB97X-D3(BJ)": {"parts": [{"part": "Ir", "count": 1, "Hirshfeld_charge_e": 0.09}, {"part": "MeCp", "count": 1, "distances_Å": {"Ir–C": [2.199, 2.223, 2.266, 2.271, 2.289]}, "Hirshfeld_charge_e": -0.43}, {"part": "MeCp", "count": 1, "distances_Å": {"Ir–C": [1.996, 2.152, 2.165, 2.983, 2.989]}, "Hirshfeld_charge_e": -0.66}], "angles_degrees": {"MeCp–Ir–MeCp": [165]}, "zero_point_energy_eV": 6.014, "atoms_Å": "Ir 0.000 0.000 0.000; C -2.195 0.152 0.542; C -1.596 -1.034 1.104; C -2.031 -2.445 0.822; C -0.628 -0.635 2.089; C -0.531 0.794 2.007; C -1.536 1.287 1.105; H -3.011 0.164 -0.182; H -1.186 -3.141 0.940; H -2.396 -2.538 -0.213; H -2.841 -2.764 1.503; H -0.045 -1.297 2.729; H 0.148 1.415 2.592; H -1.743 2.334 0.884; C 2.176 -1.652 -1.198; C 0.803 -1.194 -1.601; C -0.078 -2.084 -2.447; C 0.866 0.269 -1.778; C 1.919 0.598 -0.802; C 2.843 -0.580 -0.720; H 2.516 -2.694 -1.209; H -0.340 -3.016 -1.916; H -1.023 -1.572 -2.691; H 0.411 -2.374 -3.400; H 0.485 0.870 -2.615; H 2.304 1.618 -0.680; H 3.838 -0.572 -0.264"}}], "notes_on_the_results": {"doubts": ["The methods disagree on the spin of MeCp⁺: the singlet is lower in ωB97M-V, by up to 0.04 eV. The relaxed MeCp⁺ is taken as the triplet in every method."]}, "run_times": ["search over shapes, conformers and spins, with the learned potential OrbMol-v2 (27 atoms): 258 s on 4 vCPUs (AMD EPYC).", "ωB97X-D3(BJ) relaxations of a neutral species, with its vibrations, and its single points in four functionals and with spin–orbit coupling, and its ions at that structure, its Hartree–Fock orbitals and its dipole in small fields, in PySCF (27 atoms): 5,060 s on 16 vCPUs (AMD EPYC).", "search over the ions' shapes, conformers and spins, with the learned potential OrbMol-v2, 3 runs (13 to 27 atoms): 45 to 444 s each on 4 vCPUs (AMD EPYC).", "ωB97X-D3(BJ) relaxations of a cation, with its vibrations, and its single points in four functionals and with spin–orbit coupling, in PySCF (27 atoms): 2,402 s on 16 vCPUs (AMD EPYC).", "ωB97X-D3(BJ) relaxations of an anion, with its vibrations, and its single points in four functionals and with spin–orbit coupling, in PySCF (27 atoms): 4,023 s on 16 vCPUs (AMD EPYC).", "ωB97X-D3(BJ) relaxations of a neutral species, with its vibrations, and its single points in four functionals and with spin–orbit coupling, and its ions at that structure, its Hartree–Fock orbitals and its dipole in small fields, in PySCF (14 atoms): 1,751 s on 8 vCPUs (AMD EPYC).", "ωB97X-D3(BJ) relaxations of a cation, with its vibrations, and its single points in four functionals and with spin–orbit coupling, in PySCF (14 atoms): 809 s on 8 vCPUs (AMD EPYC).", "ωB97X-D3(BJ) relaxations of an anion, with its vibrations, and its single points in four functionals and with spin–orbit coupling, in PySCF (14 atoms): 2,022 s on 8 vCPUs (AMD EPYC).", "ωB97X-D3(BJ) relaxations of a neutral species, with its vibrations, and its single points in four functionals and with spin–orbit coupling, and its ions at that structure, its Hartree–Fock orbitals and its dipole in small fields, in PySCF (13 atoms): 669 s on 4 vCPUs (AMD EPYC).", "ωB97X-D3(BJ) relaxations of a cation, with its vibrations, and its single points in four functionals and with spin–orbit coupling, in PySCF (13 atoms): 481 s on 4 vCPUs (AMD EPYC).", "ωB97X-D3(BJ) relaxations of an anion, with its vibrations, and its single points in four functionals and with spin–orbit coupling, in PySCF (13 atoms): 534 s on 4 vCPUs (AMD EPYC)."]}